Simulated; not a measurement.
{"formula": "NiP2", "space_group": "C2/c", "property": "an insulator's quasiparticle gap, with spin–orbit coupling", "method": {"name": "G₀W₀ with spin–orbit coupling, starting from the crystal as relaxed in r²SCAN", "program": "dft", "run_in": "G₀W₀ from r²SCAN", "as_run": ["G₀W₀ from r²SCAN, by the DFT code, on the structure that r²SCAN relaxed in the DFT code, with the screening's full dependence on frequency and without phonons."], "in_general": "One step of many-body perturbation theory corrects the band edges, usually r²SCAN's. With elements beyond Ni, each then moves as spin–orbit coupling moves it in r²SCAN. Excitons and phonons are left out. On 23 heavy-atom crystals it missed measured gaps by 0.2 eV on average and 0.9 at worst, mostly too wide. Beyond those, CsF's was 0.8 too narrow. Those tests extrapolated the basis, where this calculation takes the DFT code's correction for it, and their errors needn't hold where compact d or f levels form a band edge. The DFT code calculates the quasiparticle levels, and r²SCAN's with and without the coupling. Our own scripts extrapolate the first in k-points, apply the DFT code's correction for the incomplete basis, interpolate them onto the crystal's denser bands, and add the coupling's effect.", "caveats": ["No parameter was fitted to measurement, but r²SCAN is G₀W₀'s usual start here because it came nearest to measured gaps in tests, which may have included this crystal."]}, "notes": ["G₀W₀ from r²SCAN, by the DFT code, on the structure that r²SCAN relaxed in the DFT code, with the screening's full dependence on frequency and without phonons."], "caution": "Some of these results are doubtful; see the notes after them.", "values": {"band_gap_by_G₀W₀_in_eV": 0.6, "least_direct_gap_by_G₀W₀_in_eV": 0.63, "excess_of_the_least_direct_gap_over_the_band_gap_by_G₀W₀_in_eV": 0.04}, "structure": {"cell": {"a": 6.472, "b": 5.574, "c": 5.596, "beta": 119.16}, "sites": [["Ni", "4c", 0.25, 0.25, 0], ["P", "8f", 0.1953, 0.115, 0.3332]], "relaxed_in": "r²SCAN", "starting_structure": "a measured one from the Crystallography Open Database"}, "notes_on_the_results": {"notes": ["Band gap by G₀W₀: 0.60 eV, indirect, from a point near k = (0.46, 0.12, −0.46) to a point near k = (0.5, 0, −0.61). At their nearest, the two edges' k-points lie 0.22 Å⁻¹ apart. The least direct gap is 0.63 eV, at a point near k = (0.51, 0, −0.6). Other k-points, in another valley or along a flat band, lie so near an edge in energy that whether the gap is direct is too close to tell. Taken at face value, the valence band is 0.03 eV lower at a point near k = (0.34, 0.29, −0.3) than at a point near k = (0.46, 0.12, −0.46). Here k is in the reciprocal axes of the conventional cell. No atom is heavy enough for spin–orbit coupling to matter, so it wasn't calculated.", "In r²SCAN, G₀W₀'s two edge states lie 0.49 eV apart. With bare exact exchange in place of r²SCAN's exchange and correlation they would lie 7.5 eV apart, so screening takes back 6.9 eV. The quasiparticles' weights Z are 0.67 at the top and 0.76 at the bottom.", "Convergence: 144 k-points, with the screening and the empty bands cut off at 100 eV, give an unconverged 0.04 eV between the final edge states. Extrapolating the mesh, from 75 and 144 points, changes that by −0.01 eV. The DFT code's own correction for the incomplete basis, taken from two further runs on that finer mesh, one without it and one with it and with the program's own choice of bands and screening cutoff, changes those states' separation by +0.57 eV. An edge lies between the mesh's points, where the correction is interpolated. The numerical error is about ±0.28 eV, mostly from the basis. That error's share from the basis isn't measured for this crystal, but is taken as 40% of the correction, and at least 0.25 eV.", "The compact d levels of Ni converge very slowly with the basis in GW, so where they form a band edge, the gap rests on the DFT code's correction for that basis, and may be off by a few tenths of an eV. If the gap lies between d levels of Ni, it is among the least sure in GW, and two starts can differ by over 0.5 eV."], "on_the_method": {"caveats": ["The compact d levels of Ni converge very slowly with the basis in GW, so where they form a band edge, the gap rests on the DFT code's correction for that basis, and may be off by a few tenths of an eV.", "An edge lies between the mesh's points, where the correction is interpolated. The numerical error is about ±0.28 eV, mostly from the basis. That error's share from the basis isn't measured for this crystal, but is taken as 40% of the correction, and at least 0.25 eV."], "uncertainty_of_the_calculation": {"band gap": "0.28 eV"}}}, "run_times": {"this_calculation": ["G₀W₀@r²SCAN quasiparticle energies with their ground state (6 atoms, 75 k-points, 228 bands, 100 eV screening cutoff): 24 s on 4 vCPUs (Intel Xeon).", "G₀W₀@r²SCAN quasiparticle energies with their ground state (6 atoms, 144 k-points, 228 bands, 100 eV screening cutoff): 13 s on 16 vCPUs (AMD EPYC).", "G₀W₀@r²SCAN quasiparticle energies without the basis correction, with their ground state (6 atoms, 144 k-points, 228 bands, 100 eV screening cutoff): 51 s on 4 vCPUs (Intel Xeon).", "G₀W₀@r²SCAN quasiparticle energies with the basis correction, with their ground state (6 atoms, 144 k-points, 157 bands, 100 eV screening cutoff): 87 s on 4 vCPUs (Intel Xeon).", "r²SCAN single point with band energies (6 atoms, 240 k-points, bands at 56 k-points): 9 s on 4 vCPUs (Intel Xeon).", "Together these used 15 vCPU-minutes."]}}